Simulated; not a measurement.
{"formula": "InGaSb2", "space_group": "P-4m2", "property": "band gap under pressure", "method": {"name": "r²SCAN+rVV10, from cells of slightly less and more volume with the shape and atoms relaxed, at 0 K", "program": "dft", "known_error": "In our tests of r²SCAN on nine mostly stiff crystals without moments, the gap's dE/d ln V was on average 1.0 eV from the measured one and its dE/dP 7 meV per GPa, though a soft crystal's error per GPa can be many times that."}, "caution": "Some of these results are doubtful; see the notes after them.", "values": {"gap_slope_with_pressure_meV_per_GPa": null, "gap_slope_with_log_volume_eV": null, "least_direct_gap_slope_with_log_volume_eV": null, "hydrostatic_bulk_modulus_GPa": 49.9}, "structure": {"cell": {"a": 4.455, "c": 6.346}, "sites": [["In", "1a", 0, 0, 0], ["Ga", "1c", 0.5, 0.5, 0.5], ["Sb", "2g", 0, 0.5, 0.2674]], "relaxed_in": "r²SCAN+rVV10", "starting_structure": "a calculated one from the Materials Project"}, "ground_state": {"method": "r²SCAN+rVV10", "program": "dft", "energy_above_hull_meV_per_atom": 17, "band_gap_eV": 0.09, "band_gap_with_spin_orbit_eV": 0.0, "magnetic_order": "none"}, "notes_on_the_results": {"notes": ["With 1% less and more volume (steps of 0.01 in ln V), and the shape and atoms relaxed, the pressure changes by +0.51 and −0.49 GPa, which is a bulk modulus of 49.9 GPa. Each 1% of volume changes a by 0.34% and c by 0.31%.", "The r²SCAN+rVV10 gap falls under 0.05 eV, which counts as none, when stretched, so no slope is given. From the squeezed cell to the stretched one, the conduction bands begin 0.142, 0.086 and 0.029 eV above the top of the valence bands.", "Spin–orbit coupling closes the gap in r²SCAN+rVV10, so these values, which leave it out, may be far off.", "The remaining notes are on the crystal's structure and ground state.", "Another structure of this formula, one from Alexandria in space group I-42d, lies 11 meV per atom below the crystal.", "In r²SCAN+rVV10, a gap as narrow as this crystal's is often half the real one, or less."]}, "run_times": {"this_property": ["r²SCAN+rVV10 relaxation in a fixed cell, 5 runs (4 atoms, 1,694 k-points): from 9 s (1 step) to 15 s (3 steps) on 16 vCPUs (AMD EPYC), summing to 64 s.", "r²SCAN+rVV10 single point with band energies, 2 runs (4 atoms): 13 s (245 k-points, bands at 100 k-points) and 19 s (384 k-points, bands at 186 k-points) on 4 vCPUs (AMD EPYC).", "Together these used 19 vCPU-minutes."]}}